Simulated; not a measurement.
{"film": "amorphous InGaZnO₄ of low density (5.24 g/cm³)", "defect": "one H in an oxygen vacancy", "method": "Plane-wave PAW DFT in VASP 6.6.1, with the potentials In_d, Ga_d_GW, Zn, O and H, at 450 eV, in a periodic amorphous cell of about 72 metal atoms, made self-consistent at the one k-point (¼, ¼, ¼). Each run begins with a rough one in PBEsol, which in a charged cell gives a BRMIX warning, as it starts from neutral atoms. Every run is a single point at a structure that r²SCAN relaxed in our DFT code, in a cell that a learned potential had quenched. A defect's structure is a minimum from a search about one site. It needn't be the lowest there, nor its charge the stable one. The cell has one defect for about 100 O, and a uniform background cancels any charge. Its O are matched to the perfect film's by the least movement, which also names any vacant site, and a distance from the defect is from the nearest of that site and its H. r²SCAN and LAK are meta-GGAs, and HSE06 is a screened hybrid. A hyperfine coupling, as ESR or ENDOR sees it, is between the cell's one unpaired electron and a nucleus, with the atoms at rest, scalar relativity and no spin–orbit coupling. It has an isotropic (Fermi contact) part and a dipolar one, and its principal values include both. The core's polarisation is included for O, and left out for the metals. The nuclear g-factors are 5.586 for ¹H, −0.758 for ¹⁷O, 1.231 for ¹¹⁵In, 1.344 for ⁶⁹Ga and 0.350 for ⁶⁷Zn, from PySCF's table. An atom's spin is that within its own sphere, so the atoms' spins add up to less than one, and H's small sphere holds only about 37% of a neutral H atom's. The spread is the share of the atoms over which the spin lies, by the participation ratio of their spins' sizes. The pattern's standard deviation is that in field of all the ESR lines together, resolved splittings included, from the couplings of all the cell's In, Ga and H, taken as those isotopes, over all directions, at a g of 2 and in a much greater field. It isn't one line's width, and where one nucleus gives most of it, ESR may see separate lines. In, Ga and Zn count as bonded to O within 2.65, 2.35 and 2.5 Å, and to H within 2.45, 2.2 and 2.25, and H to O within 1.3.", "film's_making": "The film is modelled by 8 cubic, periodic and stoichiometric cells of 168 atoms, with no surface and no hydrogen of their own. A learned potential cooled each from a melt, at 10 K/ps from 1,900 to 700 K, in a swollen box that it then released, which left it less dense, with wider voids. r²SCAN relaxed the cells to zero pressure, though a cube keeps a shear stress of about 1 GPa, and aged them: it put a vacancy (neutral, and +2) or a proton at each O, or a hydride beside each metal atom, relaxed, undid that and relaxed again, and kept any form that was over 0.04 eV lower with no O–O or metal–metal bond. A wider search can still find lower ones. A sputtered or ALD film isn't made so, and its structure may differ.", "known_errors": "Such a form is almost never the stable one, and many sites have none. Of about 2,100, 99% lay over the mean of the two neighbouring charges in HSE06, and a neutral H atom by 1.7 to 3.2 eV. In eight small radicals in r²SCAN, each element's largest principal values were on average within 3% of those of PySCF with all electrons. In another, whose spin lies in a p orbital of O, r²SCAN's isotropic part there was 50% too large, and HSE06's 4%. At a Zn with spin in its d shell, the core's term that is left out can exceed the isotropic coupling. In six defects' cells in r²SCAN, four k-points moved the largest isotropic coupling by at most 3%, though in three the gap closed, so a larger cell, which wasn't tried, might not hold the electron so. LAK's and HSE06's values are at r²SCAN's structure, and would differ at their own. No second code has repeated a film.", "lab_check": "Against the largest principal values at ten nuclei, of interstitial Zn in ZnSe, H in CaF₂, muonium in MgO and the radicals ZnH, GaO and InO, HSE06's median miss was 5%, with eight within 30%, which passes our bars of 15% and three quarters. r²SCAN's was 5%, and LAK's 6%. But the only Ga and In among them, in GaO and InO, were 46 and 68% too small in HSE06, 30 and 44% in r²SCAN, and 10 and 12% in LAK. We found no measured coupling of a vacancy, or in a film.", "series": "Hyperfine couplings: single H atoms in oxygen vacancies in amorphous InGaZnO₄ of low density (5.24 g/cm³)", "cell": {"name": "cell 4, site 124", "atoms_with_no_defect": "In24 Ga24 Zn24 O96", "side_Å": 13.5, "film's_density_g/cm³": 5.24}, "charge": "0", "hydrogen_is": "H on metal", "metals_about_the_vacant_site_in_the_perfect_film": "In2Zn2", "about_this_form": ["In r²SCAN this form's highest filled level lies over the conduction edge or within 0.3 eV of it, so in a larger cell the band may take its electrons."], "electrons": "one more than O²⁻, OH⁻, H⁻ and H₂ need", "spin's_spread": {"r²SCAN": 0.033, "LAK": 0.032, "HSE06": 0.025}, "atom_with_the_most_spin_in_its_sphere": {"r²SCAN": "In 0", "LAK": "In 0", "HSE06": "In 0"}, "nuclei,_which_are_any_H_and_the_atoms_with_the_most_spin_or_contact_density": [{"nucleus": "¹H of atom 167", "neighbours_(and_how_many_O_each_metal_has)": "Zn at 1.71 Å (3 O), Zn at 1.73 Å (4 O); nearest O at 2.89 and 2.97 Å", "spin_in_s,_p_and_d": {"r²SCAN": "0.004 0.000 0.000", "LAK": "0.004 0.000 0.000", "HSE06": "0.003 0.000 0.000"}, "isotropic_coupling_MHz": {"r²SCAN": 15.1, "LAK": 14.1, "HSE06": 11.4}, "principal_values_MHz": {"r²SCAN": [13.8, 14.4, 17.1], "LAK": [12.8, 13.4, 16.2], "HSE06": [10.0, 10.5, 13.7]}}, {"nucleus": "¹¹⁵In of atom 0", "neighbours": "O at 2.05, 2.09 and 2.14 Å; nearest metal Zn at 3.03 Å", "from_the_defect_Å": 3.3, "in_the_perfect_film": "O at 2.09, 2.11, 2.18, 2.22, 2.23 and 2.63 Å; nearest metal Zn at 3.11 Å", "moved_from_there_Å": 1.83, "spin_in_s,_p_and_d": {"r²SCAN": "0.159 0.065 0.007", "LAK": "0.169 0.069 0.003", "HSE06": "0.193 0.064 0.011"}, "isotropic_coupling_MHz": {"r²SCAN": 5192, "LAK": 5440, "HSE06": 5640}, "principal_values_MHz": {"r²SCAN": [5120, 5125, 5330], "LAK": [5359, 5366, 5594], "HSE06": [5560, 5566, 5793]}}, {"nucleus": "¹⁷O of atom 77", "neighbours_(and_how_many_O_each_metal_has)": "Zn at 1.97 Å (4 O), In at 2.14 Å (3 O), In at 2.19 Å (6 O), In at 2.25 Å (5 O)", "from_the_defect_Å": 2.92, "in_the_perfect_film": "Zn at 2.01 Å (5 O), In at 2.17 Å (6 O), In at 2.21 Å (5 O), In at 2.23 Å (6 O)", "moved_from_there_Å": 0.24, "spin_in_s,_p_and_d": {"r²SCAN": "0.012 0.086 0.000", "LAK": "0.011 0.091 0.000", "HSE06": "0.013 0.093 0.000"}, "isotropic_coupling_MHz": {"r²SCAN": -107, "LAK": -107, "HSE06": -116}, "principal_values_MHz": {"r²SCAN": [-90, -90, -141], "LAK": [-90, -91, -139], "HSE06": [-97, -97, -155]}}, {"nucleus": "¹⁷O of atom 157", "neighbours_(and_how_many_O_each_metal_has)": "Ga at 1.84 Å (4 O), Zn at 1.94 Å (4 O), In at 2.05 Å (3 O)", "from_the_defect_Å": 3.66, "in_the_perfect_film": "Ga at 1.84 Å (4 O), Zn at 1.93 Å (4 O), In at 2.11 Å (6 O)", "moved_from_there_Å": 0.39, "spin_in_s,_p_and_d": {"r²SCAN": "0.009 0.081 0.000", "LAK": "0.008 0.085 0.000", "HSE06": "0.010 0.084 0.000"}, "isotropic_coupling_MHz": {"r²SCAN": -77, "LAK": -78, "HSE06": -83}, "principal_values_MHz": {"r²SCAN": [-61, -61, -109], "LAK": [-62, -63, -109], "HSE06": [-66, -66, -117]}}, {"nucleus": "¹¹⁵In of atom 8", "neighbours": "O at 2.09, 2.09, 2.15, 2.15 and 2.25 Å; nearest metal Ga at 2.88 Å", "from_the_defect_Å": 4.61, "in_the_perfect_film": "O at 2.08, 2.10, 2.11, 2.20 and 2.21 Å; nearest metal Ga at 2.90 Å", "moved_from_there_Å": 0.21, "spin_in_s,_p_and_d": {"r²SCAN": "0.004 0.000 0.002", "LAK": "0.002 -0.002 0.002", "HSE06": "0.004 0.000 0.002"}, "isotropic_coupling_MHz": {"r²SCAN": 121, "LAK": 78, "HSE06": 119}, "principal_values_MHz": {"r²SCAN": [117, 118, 127], "LAK": [73, 76, 85], "HSE06": [114, 116, 128]}}, {"nucleus": "¹¹⁵In of atom 11", "neighbours": "O at 2.11, 2.15, 2.16, 2.19, 2.27 and 2.35 Å; nearest metal In at 3.14 Å", "from_the_defect_Å": 4.57, "in_the_perfect_film": "O at 2.11, 2.14, 2.15, 2.17, 2.24 and 2.44 Å; nearest metal In at 3.14 Å", "moved_from_there_Å": 0.11, "spin_in_s,_p_and_d": {"r²SCAN": "0.005 0.000 0.000", "LAK": "0.004 0.000 0.000", "HSE06": "0.004 0.000 0.000"}, "isotropic_coupling_MHz": {"r²SCAN": 141, "LAK": 104, "HSE06": 125}, "principal_values_MHz": {"r²SCAN": [139, 140, 143], "LAK": [102, 103, 106], "HSE06": [123, 124, 128]}}, {"nucleus": "¹¹⁵In of atom 10", "neighbours": "O at 2.01, 2.07, 2.10 and 2.11 Å; nearest metal Zn at 3.02 Å", "from_the_defect_Å": 4.81, "in_the_perfect_film": "O at 2.01, 2.08, 2.09 and 2.11 Å; nearest metal Zn at 3.03 Å", "moved_from_there_Å": 0.05, "spin_in_s,_p_and_d": {"r²SCAN": "0.002 0.000 0.000", "LAK": "0.002 0.000 0.000", "HSE06": "0.002 0.000 0.000"}, "isotropic_coupling_MHz": {"r²SCAN": 72.1, "LAK": 53.7, "HSE06": 45.6}, "principal_values_MHz": {"r²SCAN": [71.4, 71.6, 73.4], "LAK": [53.1, 53.3, 54.8], "HSE06": [44.9, 45.1, 46.9]}}], "ESR_pattern's_standard_deviation_mT": {"whole": {"r²SCAN": 533.3, "LAK": 558.5, "HSE06": 579.1}, "without_the_nucleus_that_adds_most": {"r²SCAN": 23.6, "LAK": 16.7, "HSE06": 19.4}}, "run_times": ["r²SCAN single point with spin, and hyperfine couplings, in VASP (168 atoms): 2,146 s on 16 vCPUs (AMD EPYC).", "LAK single point with spin, and hyperfine couplings, in VASP (168 atoms): 3,344 s on 16 vCPUs (AMD EPYC).", "HSE06 single point with spin, and hyperfine couplings, in VASP (168 atoms): 3,240 s on 32 vCPUs (AMD EPYC)."]}